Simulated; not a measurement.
{"formula": "Ac2ScVO6", "space_group": "P2_1/c", "property": "electric field gradients and quadrupole couplings", "method": {"name": "r²SCAN+U (U = 1 eV on V)", "program": "dft", "known_error": "In our tests on 74 crystals, none a known magnet or with a U, 83 quadrupole couplings lay typically 10% from the measured ones, but small ones can be far off, and in four salts with nearly degenerate d orbitals Fe's Mössbauer splittings were mostly 1.6 to 3 times too large."}, "notes": ["The gradients are for atoms at rest. Vzz is the tensor's principal value of largest size. A coupling is the size of eQVzz/h, for the isotope's tabulated quadrupole moment Q (Stone, IAEA, INDC(NDS)-0833, 2021). A site's number counts its element's sites in the structure's order.", "We haven't compared a gradient at Ac with measurement, so the known error doesn't cover it.", "The gradients are those of the magnetic state, whose order, uneven filling of the orbitals or slight distortion can give a site a gradient or an asymmetry that the structure's symmetry forbids. Where it makes a site's atoms differ, the largest is given. An NQR line leaves out the hyperfine field of that order, which would split it.", "The values leave out spin–orbit coupling.", "The remaining notes are on the crystal's structure and ground state.", "In our tests on oxides, the gap in r²SCAN with a U missed measured ones by 0.5 eV on average, and was about as often too wide as too narrow.", "r²SCAN+U can choose the wrong magnetic order, or give one to a crystal that really has none."], "caution": "Some of these results are doubtful; see the notes after them.", "values": {"sites": {"Sc": {"Vzz_1e21_V_per_m2": 0.66, "asymmetry": 0.78, "isotope": "45Sc", "quadrupole_coupling_size_MHz": 3.53, "highest_NQR_line_MHz": 0.709}, "Ac": {"Vzz_1e21_V_per_m2": -21.1, "asymmetry": 0.39}, "V": {"Vzz_1e21_V_per_m2": -7.81, "asymmetry": 0.32, "Vzz_axis": "at 80° to its shortest bond (to O)", "isotope": "51V", "quadrupole_coupling_size_MHz": 9.82, "highest_NQR_line_MHz": 2.08}, "O1": {"Vzz_1e21_V_per_m2": -1.37, "asymmetry": 0.59, "isotope": "17O", "quadrupole_coupling_size_MHz": 0.847, "highest_NQR_line_MHz": 0.24}, "O2": {"Vzz_1e21_V_per_m2": -0.93, "asymmetry": 0.81, "isotope": "17O", "quadrupole_coupling_size_MHz": 0.576, "highest_NQR_line_MHz": 0.157}, "O3": {"Vzz_1e21_V_per_m2": -1.5, "asymmetry": 0.21, "isotope": "17O", "quadrupole_coupling_size_MHz": 0.931, "highest_NQR_line_MHz": 0.277}}}, "structure": {"cell": {"a": 5.703, "b": 5.686, "c": 9.976, "beta": 124.78}, "sites": [["Sc", "2a", 0, 0, 0], ["Ac", "4e", 0.2539, 0.0239, 0.7505], ["V", "2d", 0.5, 0, 0.5], ["O", "4e", 0.1873, 0.01, 0.2505], ["O", "4e", 0.2599, 0.7152, 0.0328], ["O", "4e", 0.3183, 0.2255, 0.0331]], "relaxed_in": "r²SCAN+U (U = 1 eV on V)", "starting_structure": "a calculated one from the Alexandria database"}, "ground_state": {"method": "r²SCAN+U", "program": "dft", "energy_above_hull_meV_per_atom": 5, "magnetic_order": "antiferromagnetic"}, "notes_on_the_results": {"notes": ["By Löwdin's projections, V's d orbitals hold 3.27 electrons, and dxy + dx²−y² − (dxz + dyz)/2 − dz² is −0.68, with z along the axis of Vzz. These counts move charge from anions to cations, so they compare only between sites with like neighbours, and to about 0.03 electron. A positive imbalance makes Vzz more positive, but uneven p orbitals, which aren't counted, often outweigh it.", "Where the asymmetry is near 1, Vzz's sign and axis say little.", "The remaining notes are on the crystal's structure and ground state.", "The electrons with a U may settle in several states, and this is the lowest that a search found in this cell."]}, "run_times": {"this_property": ["r²SCAN+U single point with electric field gradients (20 atoms, 150 k-points, spin-polarised): 1.9 min on 16 vCPUs (Intel Xeon).", "r²SCAN+U single point (20 atoms, 150 k-points, spin-polarised): 1.8 min on 16 vCPUs (Intel Xeon).", "Together these used 58 vCPU-minutes."]}}